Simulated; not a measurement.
{"formula": "Ca6Sn2NH", "space_group": "Fm-3m", "property": "electric field gradients and quadrupole couplings", "method": {"name": "r²SCAN", "program": "dft", "known_error": "In our tests on 74 crystals, 83 quadrupole couplings of various elements lay typically 10% from the measured ones, and within 25% four times in five, though small ones can be far off."}, "notes": ["The gradients are for atoms at rest. Vzz is the tensor's principal value of largest size. A coupling is the size of eQVzz/h, for the isotope's tabulated quadrupole moment Q (Stone, IAEA, INDC(NDS)-0833, 2021).", "Spin–orbit coupling is left out, which can move the gradients at and beside Sn. In our tests it moved some heavy elements' by next to nothing, and Bi's in Bi₂Se₃ by over half.", "Our tests had no ²H, and no ¹⁴N in a molecule. Where water or a CH₃, NH₃ or NH₄ group turns, a measured coupling is an average, and can be far smaller."], "structure": {"cell": {"a": 9.816}, "sites": [["Ca", "24e", 0.2402, 0, 0], ["Sn", "8c", 0.25, 0.25, 0.25], ["N", "4a", 0, 0, 0], ["H", "4b", 0.5, 0.5, 0.5]], "relaxed_in": "r²SCAN", "starting_structure": "a calculated one from the Alexandria database"}, "values": {"sites": {"Ca": {"Vzz_1e21_V_per_m2": -2.5, "asymmetry": 0.0, "Vzz_axis": "along ⟨100⟩ (along its bonds to H and N)", "isotope": "43Ca", "quadrupole_coupling_size_MHz": 2.47, "highest_NQR_line_MHz": 0.528}, "Sn": {"Vzz_1e21_V_per_m2": 0.0}, "N": {"Vzz_1e21_V_per_m2": 0.0}, "H": {"Vzz_1e21_V_per_m2": 0.0}}}, "ground_state": {"method": "r²SCAN", "program": "dft", "energy_above_hull_meV_per_atom": 0, "magnetic_order": "none"}, "notes_on_the_results": {"notes": ["Among the atoms of Ca, Vzz lies along 3 different directions.", "The remaining notes are on the crystal's structure and ground state.", "At its size, the gap in r²SCAN is typically 20 to 40% too narrow, by our tests, and can be under half the real one."]}, "run_times": {"this_property": ["r²SCAN single point with electric field gradients (10 atoms, 6×6×6 k-mesh): 12 s on 4 vCPUs (Intel Xeon)."]}}